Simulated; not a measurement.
{"formula": "Na3B7O12", "space_group": "P-1", "property": "band gap under pressure", "method": {"name": "r²SCAN, from cells of slightly less and more volume with the shape and atoms relaxed, at 0 K", "program": "dft", "known_error": "In our tests of r²SCAN on nine mostly stiff crystals without moments, the gap's dE/d ln V was on average 1.0 eV from the measured one and its dE/dP 7 meV per GPa, though a soft crystal's error per GPa can be many times that."}, "notes": ["The remaining notes are on the crystal's structure and ground state.", "The gap in r²SCAN is typically 20 to 30% too narrow, by our tests."], "caution": "Some of these results are doubtful; see the notes after them.", "structure": {"cell": {"a": 6.649, "b": 8.226, "c": 8.867, "alpha": 95.55, "beta": 100.54, "gamma": 99.5}, "sites": [["Na", "2i", 0.0514, 0.0811, 0.2882], ["Na", "2i", 0.2659, 0.2293, 0.9786], ["Na", "2i", 0.4322, 0.268, 0.6638], ["B", "2i", 0.0989, 0.731, 0.2463], ["B", "2i", 0.1586, 0.4504, 0.2936], ["B", "2i", 0.1881, 0.4947, 0.725], ["B", "2i", 0.2729, 0.8708, 0.0487], ["B", "2i", 0.2886, 0.8468, 0.527], ["B", "2i", 0.4021, 0.9538, 0.8086], ["B", "2i", 0.4888, 0.3052, 0.3061], ["O", "2i", 0.045, 0.5946, 0.6839], ["O", "2i", 0.0994, 0.8154, 0.1067], ["O", "2i", 0.1242, 0.3375, 0.7595], ["O", "2i", 0.1735, 0.8572, 0.3846], ["O", "2i", 0.219, 0.5979, 0.2433], ["O", "2i", 0.2396, 0.9221, 0.9052], ["O", "2i", 0.2756, 0.3315, 0.3165], ["O", "2i", 0.2837, 0.9614, 0.65], ["O", "2i", 0.3946, 0.5411, 0.7325], ["O", "2i", 0.4122, 0.7305, 0.5431], ["O", "2i", 0.4638, 0.1655, 0.1883], ["O", "2i", 0.4706, 0.8771, 0.1342]], "relaxed_in": "r²SCAN", "starting_structure": "a measured one from the Crystallography Open Database"}, "values": {"gap_slope_with_pressure_meV_per_GPa": null, "gap_slope_with_log_volume_eV": null, "least_direct_gap_slope_with_log_volume_eV": null, "hydrostatic_bulk_modulus_GPa": 30.4}, "ground_state": {"method": "r²SCAN", "program": "dft", "energy_above_hull_meV_per_atom": 0, "band_gap_eV": 5.54, "magnetic_order": "none"}, "notes_on_the_results": {"notes": ["With 2% less and more volume (steps of 0.02 in ln V), and the shape and atoms relaxed, the pressure changes by +0.50 and −0.72 GPa, which is a bulk modulus of 30.4 GPa. Each 1% of volume changes a by 0.21%, b by 0.26% and c by 0.40%, and the angles too.", "The r²SCAN gap changes by +154 meV when squeezed and by −127 meV when stretched. Those make no single slope. The squeezed side alone gives a dE/d ln V of −7.70 eV and the stretched side −6.37, and neither counts as a result.", "The least direct gap changes by +169 meV when squeezed and by −138 meV when stretched. Those make no single slope. The squeezed side alone gives a dE/d ln V of −8.45 eV and the stretched side −6.92, and neither counts as a result."]}, "run_times": {"this_property": ["r²SCAN relaxation in a fixed cell, 11 runs (44 atoms, 96 k-points): from 31 s (2 steps) to 86 s (7 steps) on 16 vCPUs (AMD EPYC), summing to 12 min.", "r²SCAN single point with band energies, 3 runs (44 atoms, 24 k-points, bands at 81 k-points): 20 to 24 s each on 16 vCPUs (AMD EPYC), summing to 67 s.", "Together these used 3.4 vCPU-hours."]}}